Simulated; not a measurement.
{"formula": "La3ScSe6", "space_group": "Pnnm", "property": "refractive index and optical absorption", "method": {"name": "r²SCAN+rVV10 by independent particles, moved to HSE06's gap, without excitons, local fields, phonons or spin–orbit coupling", "program": "dft", "known_error": "In our tests on 54 crystals with direct gaps over 1.2 eV, it missed the refractive index measured below the gap by 3% on average, while Abbe numbers were about a quarter too high, and absorption near the edge was often only half the measured."}, "notes": ["r²SCAN+rVV10 misplaces the f levels of La, so the transitions from or to them are unreliable."], "caution": "Some of these results are doubtful; see the notes after them.", "structure": {"cell": {"a": 14.576, "b": 17.465, "c": 4.143}, "sites": [["La", "4g", 0.2461, 0.0992, 0], ["La", "4g", 0.3202, 0.8502, 0], ["La", "4g", 0.4501, 0.2831, 0], ["Sc", "2a", 0, 0, 0], ["Sc", "2c", 0, 0.5, 0], ["Se", "4g", 0.1027, 0.245, 0], ["Se", "4g", 0.125, 0.8949, 0], ["Se", "4g", 0.183, 0.4784, 0], ["Se", "4g", 0.1865, 0.7108, 0], ["Se", "4g", 0.4122, 0.5753, 0], ["Se", "4g", 0.4765, 0.1017, 0]], "relaxed_in": "r²SCAN+rVV10", "starting_structure": "a guess, made by putting other elements into another crystal's structure, and relaxing or resizing it with learned potentials"}, "values": {"refractive_index_at_long_wavelengths": 2.84, "electronic_permittivity": 8.04, "refractive_index_at_589_nm": 3.15, "refractive_index_at_589_nm_by_polarisation": {"along a": 3.15, "along b": 3.14, "along c": 3.17}, "birefringence_at_long_wavelengths": 0.033, "birefringence_at_589_nm": 0.032, "abbe_number": null, "onset_of_direct_absorption_at_1_per_μm_eV": 1.63, "onset_above_band_gap_eV": 0.76, "onset_of_direct_absorption_at_10_per_μm_eV": 2.74, "direct_absorption_at_589_nm_per_μm": 2.0, "efficiency_of_an_ideal_solar_cell_0.5_μm_thick_by_direct_absorption_percent": 14.0}, "ground_state": {"method": "r²SCAN+rVV10", "program": "dft", "energy_above_hull_meV_per_atom": 0, "magnetic_order": "none"}, "notes_on_the_results": {"notes": ["Every transition is moved up by 0.32 eV, which makes the least direct gap 0.87 eV, as in HSE06. That is also its band gap.", "The transition across r²SCAN+rVV10's least direct gap, at Γ, is forbidden or nearly so: its Kane energy 2|p|²/m is under 0.01 eV. The first transition at that point whose mean Kane energy is 1 eV or more lies 1.76 eV higher.", "Direct absorption that is under 1 per μm, but can still matter in a thick piece, begins at the least direct gap of 0.87 eV.", "Some polarisation reaches 1 per μm at 1.51 eV, and at 1.78 eV all of them do, a spread of 0.27 eV. By axis, it is first reached at 1.66 eV along a, 1.51 eV along b and 1.78 eV along c.", "Up to 8 eV, the mean ε₂, smoothed by 0.1 eV, has a peak of 11 at 5.4 eV.", "Light of 589 nm lies above the direct gap, so the index there is the real part of a complex one, which we haven't tested and which can change fast with the wavelength. The mean index rises by 0.3257 from 656 to 486 nm, for an Abbe number of 6.6, which doesn't count, since the crystal absorbs at or near those wavelengths.", "Sunlight (AM1.5G) offers 52.1 mA/cm² above the band gap of 0.87 eV, of which a film 500 nm thick on a mirror, with no reflection at its front, absorbs 26.9. With only the radiative loss of a perfect absorber with that gap, a film's efficiency would be 14.0%.", "Spin–orbit coupling, which is left out, narrows the band gap by 0.06 eV, and may move the onsets by as much.", "The onsets share the error of HSE06's gap. In our tests on 27 semiconductors to which it gave under 1 eV, HSE06 missed the measured gap by 0.2 eV on average.", "The remaining notes are on the crystal's structure and ground state.", "At its size, the gap in r²SCAN+rVV10 is typically 20 to 40% too narrow, by our tests, and can be under half the real one."]}, "run_times": {"this_property": ["HSE06 single point with band energies (40 atoms, 6 k-points, bands at 3 k-points): 79 s on 32 vCPUs (Intel Xeon).", "r²SCAN+rVV10 single point with independent-particle optics (40 atoms, 40 k-points, 20-point k-mesh for the optics, 633 bands, k·p interpolation between the k-points): 2.0 min on 16 vCPUs (AMD EPYC).", "r²SCAN+rVV10 single point with independent-particle optics (40 atoms, 40 k-points, 1 k-point for the optics, 224 empty bands): 67 s on 16 vCPUs (AMD EPYC).", "Together these used 93 vCPU-minutes."]}}